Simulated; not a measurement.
{"formula": "K2CoS2", "space_group": "Ibam", "property": "relaxed structure and formation energy", "method": {"name": "r²SCAN+rVV10", "program": "dft", "known_error": "On compounds with a large volume per atom in our tests, it missed measured formation enthalpies by 0.06 eV per atom and volumes by 1.7% on average. Its competing phases and elements may have used one too. Put on one zero, their energies agreed within 0.13 meV per atom in nine of ten, but about one magnetic run in fifty ended in another state."}, "notes": ["A learned potential took the relaxation's first steps, and DFT finished it. No distortion of lower symmetry was looked for, except any that an order of spins or orbitals brings, so the crystal may be unstable against one.", "The hull is built from a list of measured and predicted phases of these elements, in the same method. Most of those were relaxed by a learned potential and then loosely by DFT, which in a few left the potential's cell as it was.", "In our tests the cohesive energies of 22 transition metals missed by 0.4 eV per atom on average, and a compound carries its elements' errors in proportion.", "Our list of phases has no other structure of this formula, so none was compared.", "Without a U, the gap in r²SCAN+rVV10 of a compound with moments on an open d shell can be several times too narrow.", "r²SCAN+rVV10 can choose the wrong magnetic order, or give one to a crystal that really has none."], "structure": {"cell": {"a": 6.642, "b": 12.521, "c": 6.029}, "sites": [["K", "8j", 0.1629, 0.3533, 0], ["Co", "4a", 0, 0, 0.25], ["S", "8j", 0.184, 0.1008, 0]], "relaxed_in": "r²SCAN+rVV10", "before_relaxation": {"source": "a calculated one from the Materials Project", "space_group": "Ibam", "cell": {"a": 6.817, "b": 12.702, "c": 5.941}, "sites": [["K", "8j", 0.1668, 0.3537, 0], ["Co", "4a", 0, 0, 0.25], ["S", "8j", 0.1814, 0.0989, 0]]}}, "values": {"formation_energy_eV_per_atom": -1.057, "energy_above_hull_meV_per_atom": 0, "cohesive_energy_eV_per_atom": 3.65, "band_gap_eV": 1.58, "gap_is_direct": true, "least_direct_gap_eV": 1.58, "density_g_per_cm3": 2.67, "volume_Å3_per_atom": 25.07, "magnetic_order": "antiferromagnetic", "kind_of_order_is_decided_in_this_method": true, "net_moment_μB_per_formula_unit": 0.0, "dimensions_of_bonding": 3, "is_polar": false, "nearest_neighbours_Å": {"Co–S": 2.31, "K–S": 3.16}, "neighbours": {"K": "6 S at 3.16 to 3.51 Å and 2 Co at 3.26 Å", "Co": "4 S at 2.31 Å [CoS₄ tetrahedron, angles 99 to 116°]", "S": "2 Co at 2.31 Å (81° apart) and 6 K at 3.16 to 3.51 Å"}, "shortest_distances_of_other_pairs_Å": {"Co–Co": 3.01, "K–K": 3.71}, "lowest_mixture_of_other_formulas": [{"formula": "K6CoS4", "space_group": "P6_3mc", "share_of_atoms": 0.55, "formation_energy_eV_per_atom": -1.183, "structure_is_from": "the Materials Project"}, {"formula": "K2Co3S4", "space_group": "P2/c", "share_of_atoms": 0.45, "formation_energy_eV_per_atom": -0.829, "structure_is_by_analogy": true}], "energy_above_that_mixture_meV_per_atom": -33}, "notes_on_the_results": {"notes": ["Through its 4 S, Co shares edges with 2 Co. That count leaves out K.", "The formation energy is relative to bcc K, ferromagnetic fcc Co (lower in r²SCAN+rVV10 than its usual form) and orthorhombic S₈.", "The relaxed crystal is itself among the listed phases, one from the Materials Project, and the Materials Project or the COD lists a sample in its space group.", "The band gap is direct, at the zone-boundary point k = (0.5, 0.5, 0.5). The valence bands are as high at the zone-boundary point k = (0.5, 0, 0.5), to within 0.01 eV. Here k is in the reciprocal axes of the conventional cell."]}, "run_times": {"relaxation_and_ground_state": ["r²SCAN+rVV10 single point, 5 runs (10 atoms): from 8 s (75 k-points, light settings) to 17 s (75 k-points, spin-polarised, light settings) on 4 vCPUs (AMD EPYC), summing to 72 s.", "r²SCAN+rVV10 single point, 10 runs (spin-polarised): from 8 s (10 atoms, 128 k-points, light settings) to 21 s (20 atoms, 64 k-points, light settings) on 16 vCPUs (AMD EPYC), summing to 2.0 min.", "r²SCAN+rVV10 relaxation, 2 runs (10 atoms, spin-polarised, 5 steps): 11 s (75 k-points) and 13 s (36 k-points) on 16 vCPUs (AMD EPYC).", "r²SCAN+rVV10 single point with band energies, 2 runs (10 atoms, 147 k-points, spin-polarised): 12 s (bands at 40 k-points) and 19 s (bands at 63 k-points) on 16 vCPUs (AMD EPYC).", "Together these used 52 vCPU-minutes."]}}